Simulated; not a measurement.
{"formula": "RbYSe2", "space_group": "R-3m", "property": "spin–orbit splittings at the band edges", "method": {"name": "r²SCAN with spin–orbit coupling", "program": "dft", "known_error": "In our tests on 11 semiconductors with no atom heavier than tellurium, r²SCAN's split-off energies were typically 5% under the measured ones (in Carrier and Wei, arXiv:cond-mat/0403409), while its gaps are usually too narrow, and its spin splittings have had only one test against measurement (Sakano et al., arXiv:1205.3005)."}, "notes": ["The bands, and so the gap, were made self-consistent with spin–orbit coupling, with no atom moved.", "The crystal has an inversion, which with time reversal keeps every level twofold, so no band's spins are split.", "Coordinates of k are in the reciprocal axes of the conventional cell.", "The remaining notes are on the crystal's structure and ground state.", "The gap in r²SCAN+rVV10 is typically 20 to 30% too narrow, by our tests."], "caution": "Some of these results are doubtful; see the notes after them.", "structure": {"cell": {"a": 4.201, "c": 23.678}, "sites": [["Rb", "3a", 0, 0, 0], ["Y", "3b", 0, 0, 0.5], ["Se", "6c", 0, 0, 0.2326]], "relaxed_in": "r²SCAN+rVV10", "starting_structure": "a calculated one, made by putting other elements into a structure from the Materials Project or the Crystallography Open Database and relaxing it with the learned potential PET-OMat"}, "values": {"r²SCAN_gap_without_the_coupling_eV": 2.32, "r²SCAN_gap_with_the_coupling_eV": 2.18, "valence_top_at": "Γ", "conduction_bottom_at": "zone-boundary point k = (0, 0.5, 1)", "valence_spin_splitting_meV": 0, "valence_spin_splitting_coefficient_α_eV_Å": 0, "conduction_spin_splitting_meV": 0, "conduction_spin_splitting_coefficient_α_eV_Å": 0}, "ground_state": {"method": "r²SCAN+rVV10", "program": "dft", "energy_above_hull_meV_per_atom": 0, "magnetic_order": "none"}, "notes_on_the_results": {"notes": ["Without the coupling, the valence edge at Γ has three levels within 306 meV. With it, the second pair of levels there lies 158 meV lower than the first, and the third 569 meV lower. The closest fit to one threefold level has a split-off energy of 405 meV. That doesn't count as a value, since levels so far apart may be unrelated, and fit by chance.", "Without the coupling, the conduction edge isn't a threefold level that lies clear of the other bands, so it gets no split-off energy."]}, "run_times": {"this_property": ["r²SCAN single point, 2 runs (4 atoms): 3 s (100 k-points) and 4 s (392 k-points) on 4 vCPUs (AMD EPYC).", "r²SCAN single point with band energies, 2 runs (4 atoms, 100 k-points): 4 s (bands at 19 k-points) and 5 s (bands at 68 k-points) on 4 vCPUs (AMD EPYC).", "r²SCAN+SOC single point with band energies (4 atoms, 100 k-points, with a search for the band edges over many further k-points): 6 s on 16 vCPUs (AMD EPYC).", "Together these used 2.7 vCPU-minutes."]}}